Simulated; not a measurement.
{"formula": "TlAgThSe3", "space_group": "Cmcm", "property": "Bader charges", "method": {"name": "r²SCAN+rVV10, with Bader's analysis of the density", "program": "our DFT code", "known_error": "In our tests on over 100 crystals, our DFT code's and VASP's mean charges of an element differed by 0.01 e in the median, and by about 0.3 e at most, in perchlorates, where our DFT code's match a calculation with all the electrons."}, "notes": ["A Bader charge is not an oxidation state: in a salt it's usually smaller, and in an alloy it also counts how the atoms share the space.", "Our own script averages the atoms' charges, and gives any maximum of the density on a bond between two like atoms of a non-metal or metalloid to those atoms.", "The values leave out spin–orbit coupling.", "The remaining notes are on the crystal's structure and ground state.", "r²SCAN+rVV10 puts Cu's and Ag's filled d levels too high, so such a compound's gap is typically 0.6 to 1.1 eV too narrow, and can close."], "values": {"mean_charges_e": {"Tl": 0.61, "Ag": 0.15, "Th": 2.21, "Se": -0.99}, "mean_basin_volumes_Å3": {"Tl": 30.0, "Ag": 20.3, "Th": 21.7, "Se": 31.6}}, "structure": {"cell": {"a": 4.292, "b": 14.073, "c": 11.041}, "sites": [["Tl", "4c", 0, 0.2525, 0.25], ["Ag", "4c", 0, 0.5437, 0.25], ["Th", "4a", 0, 0, 0], ["Se", "4c", 0, 0.9278, 0.25], ["Se", "8f", 0, 0.3631, 0.5455]], "relaxed_in": "r²SCAN+rVV10", "starting_structure": "a calculated one from the Alexandria database"}, "ground_state": {"method": "r²SCAN+rVV10", "program": "our DFT code", "energy_above_hull_meV_per_atom": 0, "magnetic_order": "none"}, "run_times": {"this_property": ["Our DFT code, r²SCAN+rVV10 single point with Bader charges (12 atoms, 108 k-points): 42 s on 4 vCPUs (Intel Xeon)."]}}